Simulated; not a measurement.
{"formula": "HfZrZn2Ga", "space_group": "Amm2", "property": "optical response and colour of a metal", "method": {"name": "r²SCAN", "program": "dft", "known_error": "In our tests on 21 metals, its reflectance near 633 nm missed the measured one by 4 percentage points in the median, but by 19 to 28 in copper, TiN and AuAl₂, and in an earlier test by 38 in VN."}, "notes": ["The spectrum is that of independent particles, without local fields or spin–orbit coupling. The free electrons' damping isn't calculated, but taken as 0.1 eV. The transitions between bands are smeared by 0.1 eV, and their lifetimes, which would smooth peaks and dips, are left out.", "A reflectance is a flat surface's at normal incidence, and the colour is that of its mirror reflection in daylight. They and ε are means over polarisations. The film is free-standing and has that mean ε, and the sunlight is AM1.5G. The sphere is far smaller than the wavelength, and a value for a range is a mean over photon energy.", "The lowest plasmon is taken as the first energy at which ε₁ rises through zero with an ε₂ under 2, or under 5 if that zero is sharp. The strongest peak of energy loss can lie far higher. Over 8 eV ε₁ often grazes zero, so the plasmon can be many eV wide, and another zero could have counted. Its energy hasn't been tested against measurement."], "structure": {"cell": {"a": 3.13, "b": 4.206, "c": 13.139}, "sites": [["Hf", "2a", 0, 0, 0], ["Zr", "2a", 0, 0, 0.2331], ["Zn", "2b", 0.5, 0, 0.4177], ["Zn", "2b", 0.5, 0, 0.8182], ["Ga", "2b", 0.5, 0, 0.616]], "relaxed_in": "r²SCAN", "starting_structure": "a calculated one from the Open Quantum Materials Database"}, "values": {"unscreened_plasma_energy_of_free_electrons_eV": 3.42, "least_unscreened_plasma_energy_over_polarisations_eV": 3.12, "polarisation_of_plasmon_and_onset": "along a", "lowest_plasmon_eV": 16.04, "interband_onset_eV": null, "reflectance_percent": {"450 nm": 49, "550 nm": 49, "633 nm": 51, "650 nm": 51}, "permittivity_at_633_nm": {"ε1": 3.5, "ε2": 20}, "interband_ε2": {"0.5 eV": 46, "0.75 eV": 41, "1 eV": 38, "1.25 eV": 29, "1.5 eV": 21, "2 eV": 20, "3 eV": 16, "5 eV": 11}, "colour_CIELAB": {"L*": 76, "a*": 2, "b*": 1, "C*": 3}, "sunlight_absorbed_by_an_opaque_piece_percent": 45, "daylight_through_a_10_nm_film_percent": 25, "width_of_hyperbolic_range_eV": 0.0, "absorption_of_a_small_sphere_in_water_um2_per_um3": {"400 to 700 nm": 13, "700 to 1350 nm": 5.5}, "mean_interband_ε2_from_800_to_2500_nm": 35}, "ground_state": {"method": "r²SCAN", "program": "dft", "energy_above_hull_meV_per_atom": 72, "magnetic_order": "none"}, "notes_on_the_results": {"notes": ["The free electrons' plasma energy is 3.42 eV (4.0 along a, 3.1 along b and 3.1 along c). The plasmon is given for light polarised along a, where the crystal conducts best. That polarisation's ε₁ first rises through zero at 0.79 eV, but with an ε₂ of 41 that is too damped to count as a plasmon. The lowest zero that is sharp, or has little loss, is the plasmon at 16.04 eV.", "For light polarised along a, the ε₂ of the transitions between bands is already over 1 at 0.3 eV, the lowest energy that is looked at, so no onset is given. A clear window, in which it stays under 1 just above the plasmon, is looked for only where the plasmon lies under 5 eV.", "At 633 nm, depending on the polarisation, it reflects 52% along a, 48% along b and 52% along c, a contrast of 5 points by the unrounded values.", "The absorption of a small sphere of it in water has no strong, clear peak between 0.5 and 5 eV, but rises to 48 μm² per μm³ by 5 eV. The sphere's plasmon needs ε₁ near −3.5 and a small ε₂.", "From 3.26 eV to 4.10 eV, ε₁ is negative for one polarisation and positive for another, and that is the widest of several such stretches. But to count as hyperbolic it has to be larger in size than ε₂ in both, and no such range is 0.05 eV wide. Within that stretch it comes nearest at 3.40 eV, where ε is −1.2 + 15i along a, 1.7 + 13i along b and 1.8 + 14i along c."]}, "run_times": {"this_property": ["r²SCAN single point with independent-particle optics (5 atoms, 672 k-points, 336-point k-mesh for the optics, 75 bands, k·p interpolation between the k-points): 41 s on 4 vCPUs (AMD EPYC)."]}}